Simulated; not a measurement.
{"formula": "ZrRhAu", "space_group": "P6_3/mmc", "property": "electric field gradients and quadrupole couplings", "method": {"name": "r²SCAN", "program": "dft", "known_error": "These runs use's own PAW data, which differ from the ground state's."}, "notes": ["The gradients are for atoms at rest. Vzz is the tensor's principal value of largest size. A coupling is the size of eQVzz/h, for the isotope's tabulated quadrupole moment Q (Stone, IAEA, INDC(NDS)-0833, 2021).", "Spin–orbit coupling is left out, which can move the gradients at and beside Au. In our tests it moved some heavy elements' by next to nothing, and Bi's in Bi₂Se₃ by over half."], "caution": "Some of these results are doubtful; see the notes after them.", "values": {"sites": {"Zr": {"Vzz_1e21_V_per_m2": 7.12, "asymmetry": 0.0, "isotope": "91Zr", "quadrupole_coupling_size_MHz": 30.3, "highest_NQR_line_MHz": 9.09}, "Rh": {"Vzz_1e21_V_per_m2": 11.2, "asymmetry": 0.0}, "Au": {"Vzz_1e21_V_per_m2": -6.38, "asymmetry": 0.0, "Vzz_axis": "along c (towards a neighbouring Au)", "isotope": "197Au", "quadrupole_coupling_size_MHz": 84.3, "highest_NQR_line_MHz": 42.2}}}, "structure": {"cell": {"a": 4.698, "c": 5.455}, "sites": [["Zr", "2c", "1/3", "2/3", 0.25], ["Rh", "2d", "1/3", "2/3", 0.75], ["Au", "2a", 0, 0, 0]], "relaxed_in": "r²SCAN", "starting_structure": "a calculated one from the Alexandria database"}, "ground_state": {"method": "r²SCAN", "program": "dft", "energy_above_hull_meV_per_atom": 88, "magnetic_order": "none"}, "notes_on_the_results": {"notes": ["By Löwdin's projections in the DFT code, Au's d orbitals hold 9.59 electrons, and dxy + dx²−y² − (dxz + dyz)/2 − dz² is +0.01, with z along the axis of Vzz. These counts move charge from anions to cations, so they compare only between sites with like neighbours, and to about 0.03 electron. A positive imbalance makes Vzz more positive, but uneven p orbitals, which aren't counted, often outweigh it.", "The gradient at Au is less sure than the known error says. Those of linear gold(I) were 11 to 38% too small, and those of square-planar gold(III) up to 1.9 mm/s off, most of all where the measured one is near zero.", "At Zr and Rh, a coarser mesh of k-points may change the gradient by up to a quarter, or by 0.04 × 10²¹ V/m² where it is small."]}, "run_times": {"this_property": ["r²SCAN single point with electric field gradients (6 atoms, 4,500 k-points): 52 s on 4 vCPUs (Intel Xeon).", "r²SCAN single point with electric field gradients on a coarser k-mesh as a check (6 atoms, 2,352 k-points): 28 s on 4 vCPUs (Intel Xeon).", "r²SCAN single point (6 atoms, 1,089 k-points): 16 s on 4 vCPUs (Intel Xeon).", "Together these used 6.4 vCPU-minutes."]}}